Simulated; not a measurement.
{"formula": "BP", "space_group": "F-43m", "property": "a dopant's or impurity's charge states, levels and formation energy", "of": {"defect": "Si on B's site"}, "series": ["Guests on B's site in BP (F-43m)", "Si on B's site in different crystals"], "results": {"r²SCAN": {"method": {"name": "r²SCAN supercell at one k-point, searched from several starting structures in PBEsol, corrected for its size, and set against HSE06's band edges, with the energies of the states that are stable or nearly so from a larger supercell of 128 atoms at four k-points", "program": "VASP 6.6.1 for the supercells and the alignment of the band edges, and our DFT code for the host's permittivities, gap in HSE06 and competing phases, with our own scripts for the search, the relaxations and the size correction", "known_error": "As it's run here, 16 levels of single donors were 0.12 eV from measured ones on average, or 39% of their mean depth. It gave no value for 4 more, which may be the harder ones. The tests of the method as it's run here weren't blind: the calculation, and our rules for which values count, were refined after results on those cases had been seen, though nothing was fitted to them. With earlier builds and no larger supercell, a blind test missed our pass mark on 20 donors, whose depths were 0.15 eV from measured ones on average (75% of the mean depth). Formation energies were checked only for 8 interstitial 3d metals in Si, and were 0.43 eV (16%) from measured ones on average, and mostly too low.", "formation_energies": "They are VASP's, all raised by 0.02 eV, which is our DFT code's difference from it on single points at a charge of +1, each with its own elements. That is because VASP's PAW files here are lighter."}, "values": {"host_band_gap_in_HSE06_eV": 1.96, "stable_charges": [1, 0], "further_charges_may_be_stable": true, "transition_levels": [{"charges": "+1/0", "rests_on": "a hydrogen-like model with r²SCAN's band mass", "above_valence_band_eV": 1.91, "below_conduction_band_eV": 0.06, "kind": "shallow donor"}], "formation_energy_with_fermi_level_at_valence_band_top_eV": {"+1": 0.43, "0": 2.34}, "formation_energy_with_fermi_level_in_mid_gap_eV": 1.41, "growth_for_these_energies": {"favours_the_defect": "most", "chemical_potentials_from_elements_at_0_K_eV": {"Si": -0.25, "B": -0.85}, "in_equilibrium_with": ["solid SiP from the Materials Project"]}}, "bader_charges": {"method": "Bader's partition of r²SCAN's density in our DFT code, on VASP's structures and spins, in units of e. They are usually much smaller than formal charges.", "by_the_cell's_charge": {"+1": {"guest": 2.48, "atom_that_it_replaces": 0.68, "nearest_neighbours": [{"element": "P", "count": 4, "mean_charge": -1.25, "in_the_perfect_crystal": -0.68}]}}}, "second_code": {"method": "Our DFT code repeated the stable states in r²SCAN as single points on VASP's structures and spins, with its own PAW files and its own energies of the elements. It then searched each for a lower electronic state, with the spin free and the atoms held. The structures, the band edges, any change in a larger supercell and any hydrogen-like estimate are taken from the first calculation, so those aren't checked.", "formation_energy_from_the_elements_in_mid_gap": {"VASP_eV": 1.99, "dft_eV": 2.02, "difference_as_percent": 1.2}, "search_by_charge": {"+1": "It found no state more than 0.05 eV lower."}}}, "HSE06": {"method": {"name": "HSE06 supercell at one k-point, with the atoms relaxed from where r²SCAN left them after a search in PBEsol, and corrected for its size, with r²SCAN's changes of energy in a larger supercell of 128 atoms at four k-points", "program": "Our DFT code, after the semilocal runs in VASP 6.6.1, with our own scripts for the search, the relaxations and the size correction", "known_error": "As it's run here, 19 levels of single donors were 0.10 eV from measured ones on average, or 32% of their mean depth. It gave no value for 1 more, which may be the harder ones. The tests of the method as it's run here weren't blind: the calculation, and our rules for which values count, were refined after results on those cases had been seen, though nothing was fitted to them. With an earlier build of VASP, no larger supercell and the atoms held, a blind test missed our pass mark on 20 donors, whose depths were 0.13 eV from measured ones on average (59% of the mean depth)."}, "values": {"host_band_gap_eV": 1.96, "stable_charges": [1, 0], "further_charges_may_be_stable": true, "transition_levels": [{"charges": "+1/0", "rests_on": "a hydrogen-like model with r²SCAN's band mass", "above_valence_band_eV": 1.91, "below_conduction_band_eV": 0.06, "kind": "shallow donor"}]}}, "DD-RSH-CAM": {"method": {"name": "DD-RSH-CAM supercell at one k-point, with the atoms relaxed from where r²SCAN left them after a search in PBEsol, and corrected for its size, with r²SCAN's changes of energy in a larger supercell of 128 atoms at four k-points", "program": "Our DFT code, after the semilocal runs in VASP 6.6.1, with our own scripts for the search, the relaxations and the size correction", "known_error": "As it's run here, 20 levels of single donors were 0.15 eV from measured ones on average, or 50% of their mean depth, and mostly too deep. The tests of the method as it's run here weren't blind: the calculation, and our rules for which values count, were refined after results on those cases had been seen, though nothing was fitted to them. With an earlier build of VASP, no larger supercell and the atoms held, a blind test missed our pass mark on 17 donors, whose depths were 0.19 eV from measured ones on average (79% of the mean depth)."}, "values": {"stable_charges": null, "transition_levels": null}}}, "agreement": "The functionals r²SCAN and HSE06 agree that this defect can turn positive (a donor level), and that it is stable at a charge of +1 and 0. A level counts here however deep it is, and needn't dope the crystal. Further charges may be stable in each. The defect has no settled list of charges in DD-RSH-CAM. The one level that can be compared is (+1/0): r²SCAN and HSE06 make it shallow by the same hydrogen-like model, and differ by under 1% of the gap. Levels that aren't settled in DD-RSH-CAM are left out of this comparison, and may differ more. These results aren't independent: the hybrids start from r²SCAN's structures and spins, or from each other's, and try no other charge, and r²SCAN takes HSE06's band edges.", "formation_energy_from_the_elements_in_mid_gap": {"about": "The guest comes from its element at 0 K, and any atom that it replaces returns to its own, so no compound limits their chemical potentials. The Fermi level is in the middle of HSE06's gap, and each method has its own lowest charge there. The elements have r²SCAN's structures and magnetic orders in each method, but for weak moments and moves worth under 0.05 eV, and any change that r²SCAN found in a larger supercell is added in each. Unless it's noted otherwise, the r²SCAN and rev-vdW-DF2 values are VASP's, shifted by our DFT code's difference from it on single points in r²SCAN. The HSE06 value comes from the same code and supercells as its levels, with no dispersion forces. The rev-vdW-DF2 value comes from single points in VASP on r²SCAN's structures and spins, at each charge within 0.5 eV of the lowest in r²SCAN. HSE06's and rev-vdW-DF2's formation energies haven't been checked against measurements.", "r²SCAN": {"program": "VASP, shifted towards our DFT code", "charge": 1, "energy_eV": 2.02}, "HSE06": {"program": "our DFT code", "charge": 1, "energy_eV": 1.96, "by_charge_with_fermi_level_at_valence_band_top_eV": {"+1": 0.98}}, "rev-vdW-DF2": {"program": "VASP, shifted towards our DFT code", "charge": 1, "energy_eV": 2.1}, "agreement": {"on_the_sign": "they agree", "spread_eV": 0.14, "spread_as_percent_of_the_mean_size": 7}}, "explaining_quantities": {"about": "These are for the first supercell, and the charges that came out stable, except those whose energy is only an estimate. Each functional relaxes from the last one's structure, and stops once it's predicted to gain under 8 meV more (16 in r²SCAN, after its first step), so distances may be a few hundredths of an Å off its own minimum, or still the last one's. One k-point can split bonds that should be equal, by as much as 6% for a soft centre in a narrow gap, and so a splitting of that size doesn't show a real distortion. A guest's move off its site may be false too. Orbitals are Kohn–Sham ones at the supercell's one k-point, which misses the band edges, and count from that functional's own valence-band top with no correction for the cell's charge, so they aren't transition levels. The nearest atoms needn't all be bonded.", "host_band_edges_on_r²SCAN's_structure_with_the_mean_potentials_aligned": {"r²SCAN": {"valence_band_top_eV": 0.0, "conduction_band_bottom_eV": 1.44}, "HSE06": {"valence_band_top_eV": -0.38, "conduction_band_bottom_eV": 1.58}}, "host_static_permittivity_in_r²SCAN_principal_values": [8.8, 8.8, 8.8], "r²SCAN": {"moments_and_shares": "within VASP's atomic spheres", "nearest_atoms_of_the_replaced_atom_Å": {"P": [1.96, 1.96, 1.97, 1.97]}, "by_charge": {"+1": {"nearest_atoms_Å": {"P": [2.13, 2.14, 2.14, 2.14]}, "guest_off_its_site_Å": 0.02, "largest_move_of_a_host_atom_Å": 0.18, "the_cell's_moment_μB": 0, "highest_filled_orbital": {"eV": -0.37, "percent_on_the_guest": 1}, "lowest_empty_orbital": {"eV": 1.83, "percent_on_the_guest": 6}}}}, "HSE06": {"moments_and_shares": "Hirshfeld's and Voronoi's, in our DFT code", "nearest_atoms_of_the_replaced_atom_Å": {"P": [1.96, 1.96, 1.97, 1.97]}, "by_charge": {"+1": {"nearest_atoms_Å": {"P": [2.15, 2.15, 2.16, 2.16]}, "guest_off_its_site_Å": 0.02, "largest_move_of_a_host_atom_Å": 0.2, "the_cell's_moment_μB": 0, "highest_filled_orbital": {"eV": -0.45, "percent_on_the_guest": 2}, "lowest_empty_orbital": {"eV": 2.37, "percent_on_the_guest": 5}}}}, "DD-RSH-CAM": {"moments_and_shares": "Hirshfeld's and Voronoi's, in our DFT code", "nearest_atoms_of_the_replaced_atom_Å": {"P": [1.96, 1.96, 1.97, 1.97]}, "by_charge": {"+1": {"is_settled": false, "nearest_atoms_Å": {"P": [2.15, 2.15, 2.16, 2.16]}, "guest_off_its_site_Å": 0.02, "largest_move_of_a_host_atom_Å": 0.2, "the_cell's_moment_μB": 0, "highest_filled_orbital": {"eV": -0.44, "percent_on_the_guest": 2}, "lowest_empty_orbital": {"eV": 2.36, "percent_on_the_guest": 5}}, "0": {"is_settled": false, "nearest_atoms_Å": {"P": [2.14, 2.15, 2.16, 2.16]}, "guest_off_its_site_Å": 0.0, "largest_move_of_a_host_atom_Å": 0.19, "the_cell's_moment_μB": 1, "moment_on_the_guest_μB": 0.05, "highest_filled_orbital": {"eV": 1.8, "percent_on_the_guest": 6}, "lowest_empty_orbital": {"eV": 2.4, "percent_on_the_guest": 4}}}}}, "structure": {"host": {"relaxed_in": "r²SCAN", "relaxed_by": "our DFT code", "cell": {"a": 4.536}, "sites": [["B", "4a", 0, 0, 0], ["P", "4c", 0.25, 0.25, 0.25]], "starting_structure": "a measured one from the Crystallography Open Database"}, "defect_in_r²SCAN": {"supercell_vectors_Å": [[-6.804, 0.0, 6.804], [0.0, 6.804, 6.804], [-6.804, 6.804, 0.0]], "the_16_nearest_atoms_from_the_guest_by_charge_Å": {"+1": [["P", -1.23, -1.23, 1.24], ["P", 1.23, 1.23, 1.24], ["P", 1.24, -1.24, -1.23], ["P", -1.24, 1.24, -1.23], ["B", 2.29, 0.0, -2.28], ["B", 0.0, 2.29, -2.27], ["B", -2.29, 0.0, -2.28], ["B", 0.0, -2.29, -2.28], ["B", 2.29, 2.29, 0.01], ["B", -2.29, 2.29, 0.03], ["B", 2.29, -2.29, 0.02], ["B", -2.29, -2.29, 0.01], ["B", -0.01, 2.29, 2.31], ["B", -2.29, 0.01, 2.31], ["B", 2.29, -0.01, 2.31], ["B", 0.01, -2.29, 2.31]]}}}, "notes": {"on all the methods": ["Charges from +1 to −1 were calculated, in a supercell of 54 atoms whose images lie 9.6 Å apart. There, at one mean-value k-point, away from Γ, VASP relaxed 14 defect structures with PBEsol, and then, with r²SCAN, the best at each charge that the defect held. A relaxation stops, often at its first step in the second functional, once it is predicted to gain under 4 meV more in the first or 8 meV in the second (16 after its first step), and that gain is counted. One that runs out of steps may have up to 50 meV left. The size correction (after Kumagai and Oba) uses a static permittivity of 8.8. Of the structures in PBEsol, 4 began from random distortions, at a charge of +1. Where PBEsol left other forms near the best there, the lowest few were relaxed in r²SCAN too. That stage found no clearly lower state that is counted.", "Every value leaves out spin–orbit coupling, which in r²SCAN hardly changes the host's gap.", "The host was relaxed with its symmetry kept. On a coarser k-mesh that both codes took, VASP's gap with the supercell's PAW files differs from our DFT code's in HSE06 by −0.009 eV (−0.5%), and in DD-RSH-CAM by +0.012 eV (+0.6%).", "DD-RSH-CAM's share of exact exchange comes from the electronic permittivity in r²SCAN, and wasn't made self-consistent. Fitted to the screening in the random-phase approximation on r²SCAN's bands, its inverse range is 1.42 Å⁻¹.", "The search can still miss a lower structure. In 91 settled defects of a random sample, twelve further random starting structures at each charge that they held lowered the least energy at some Fermi level by over 0.1 eV in 11, in r²SCAN's first supercell. The median of those falls was 0.4 eV (17% of the gap), and the largest 1.9 eV. Counting unstable charges too, 27 of 424 states fell by over 0.1 eV. This record's values include no such further random structures.", "To scale any error here, 0.1 eV is 5.1% of this crystal's gap in HSE06. The tests and other runs of ours that the methods' notes cite mostly used earlier builds of the programs."], "on r²SCAN": ["Aligned by the mean electrostatic potential, HSE06's valence-band top lies 0.38 eV below r²SCAN's, and its conduction-band bottom 0.14 eV above r²SCAN's, whose gap is 1.44 eV with the supercell's settings. Unless it is said below, a deep level stays put while those edges move, so its depth changes by that edge's shift.", "With r²SCAN, VASP also relaxed the states that are stable or nearly so in a larger supercell, of 128 atoms whose images lie 12.8 Å apart, and corrected them likewise. That changed their energies by −0.08 eV at +1. In that cell they and the perfect crystal were last relaxed with four k-points in place of one, which by itself changed their energies by up to 0.01 eV. The results include those changes, while the structures are the first cell's. Any other charge takes the change of the nearest one that was repeated. Counting from the valence-band top, the first cell alone gave (+1/0) shallow, about 0.055 eV from the conduction-band bottom by a hydrogen-like model.", "The level (+1/0) is shallow: no deeper state of its electron was found by a search that began in PBEsol, and a hydrogen-like model with a calculated band mass of 0.31 free-electron masses binds it by roughly 0.055 eV.", "At a charge of +1, it has 4 P at 2.14 Å, where B had 4 P at 1.96 Å.", "At a charge of −1 the extra electrons spread widely from each of the search's usual starting structures that settled in PBEsol, whose conduction band lies too low. So four distorted starting structures were relaxed again at a k-point where that band lies 0.20 eV higher. None gave a settled structure with those electrons localised in the gap. A DX centre isn't ruled out.", "The chemical potentials rest on energies at 0 K in r²SCAN, by our DFT code, of the elements, the host and any competing phases, each relaxed within its symmetry and searched for lower magnetic states in small cells. Those phases were picked from lists of known and predicted crystals by earlier calculations and learned potentials' estimates, so one may have been missed. Unmeasured cells that seem to be only the host with a little of the guest weren't counted.", "The formation energy depends only on the difference between the two chemical potentials, and other pairs may give the same.", "Only the nearest neighbours are listed, so longer bonds may be left out."], "on HSE06": ["Our DFT code then relaxed the perfect cell and two of the defect's structures in HSE06, on the same lattice. The perfect cell's atoms hardly moved. The valence-band top is the perfect cell's highest level, moved by HSE06's step from its k-point to the true top, and the gap of 2.0 eV is HSE06's by our DFT code.", "At each structure's end our DFT code searched for a lower electronic state, with the net spin free. The atoms were held in that search, so it can miss a state that is lower only once they have moved. For the states that count it found none more than 0.03 eV lower.", "With r²SCAN, VASP also relaxed the states that are stable or nearly so in a larger supercell, of 128 atoms whose images lie 12.8 Å apart, and corrected them likewise. That changed their energies by −0.08 eV at +1. In that cell they and the perfect crystal were last relaxed with four k-points in place of one, which by itself changed their energies by up to 0.01 eV. HSE06 wasn't run in that cell, and its energies at those charges are given the same changes. Any other charge takes the change of the nearest one that was repeated.", "As the Fermi level rises through the gap, the defect's charge goes from +1 to 0. (+1/0) is shallow: no deeper state of its electron was found, and a hydrogen-like model with a calculated band mass of 0.31 free-electron masses binds it by roughly 0.055 eV. No negative state was found to be stable in the gap.", "Counting from the valence-band top, the study from r²SCAN's energies, in the same gap, has (+1/0) shallow, about 0.055 eV from the conduction-band bottom by a hydrogen-like model.", "At a charge of +1, it has 4 P at 2.16 Å, where B had 4 P at 1.96 Å.", "The defect's own relaxation in HSE06 gained 0.02 eV at +1 and 0.00 eV at 0.", "At a charge of −1 the extra electrons spread widely from each of the search's usual starting structures that settled in PBEsol, whose conduction band lies too low. So four distorted starting structures were relaxed again at a k-point where that band lies 0.20 eV higher. None gave a settled structure with those electrons localised in the gap. A DX centre isn't ruled out.", "A shallow level's depth isn't the hybrid's own, since the model takes the mass and permittivity that the study in r²SCAN used.", "Only the nearest neighbours are listed, so longer bonds may be left out."], "on DD-RSH-CAM": ["Our DFT code then relaxed the perfect cell and two of the defect's structures in DD-RSH-CAM, on the same lattice. The perfect cell's atoms hardly moved. The valence-band top is the perfect cell's highest level, moved by DD-RSH-CAM's step from its k-point to the true top, and the gap of 2.0 eV is DD-RSH-CAM's by our DFT code. DD-RSH-CAM's share of exact exchange falls from 100% at short range to 11% at long range, which is the inverse of the crystal's electronic permittivity, and is half way between at 0.3 Å.", "At each structure's end our DFT code searched for a lower electronic state, with the net spin free. The atoms were held in that search, so it can miss a state that is lower only once they have moved. For the states that count it found none more than 0.03 eV lower.", "With r²SCAN, VASP also relaxed the states that are stable or nearly so in a larger supercell, of 128 atoms whose images lie 12.8 Å apart, and corrected them likewise. That changed their energies by −0.08 eV at +1. In that cell they and the perfect crystal were last relaxed with four k-points in place of one, which by itself changed their energies by up to 0.01 eV. DD-RSH-CAM wasn't run in that cell, and its energies at those charges are given the same changes. Any other charge takes the change of the nearest one that was repeated.", "Its levels in DD-RSH-CAM aren't settled, since at a charge of 0 a carrier has a wide orbital, which in so small a cell gains up to 0.2 eV too much by exchange with itself.", "Counting from the valence-band top, the study from r²SCAN's energies, in HSE06's gap of 2.0 eV, has (+1/0) shallow, about 0.055 eV from the conduction-band bottom by a hydrogen-like model.", "These further numbers aren't settled. By DD-RSH-CAM's own states, at +1 and 0, (+1/0) lies 0.06 eV below the conduction-band bottom. The energy of so spread an electron depends on the cell. At its one k-point, the perfect crystal's lowest empty level lies 0.59 eV above the conduction-band bottom, and the electron gains up to 0.25 eV by exchange with itself."]}, "run_times": ["HSE06 single point, with a search for lower states, in our DFT code (54 atoms): 39 s on 8 vCPUs (AMD EPYC).", "HSE06 relaxation, with a search for lower states, in our DFT code, 3 runs (54 atoms): 28 to 68 s each on 8 vCPUs (AMD EPYC).", "HSE06 band edges of the host in our DFT code (2 atoms): 4 s on 16 vCPUs (AMD EPYC).", "DD-RSH-CAM single point, with a search for lower states, in our DFT code (54 atoms): 41 s on 8 vCPUs (AMD EPYC).", "DD-RSH-CAM relaxation, with a search for lower states, in our DFT code, 3 runs (54 atoms): 19 to 119 s each on 8 vCPUs (AMD EPYC, Intel Xeon).", "DD-RSH-CAM band edges of the host in our DFT code (2 atoms): 5 s on 16 vCPUs (AMD EPYC).", "HSE06 single point of a reference in our DFT code, 2 runs (2 to 12 atoms): 7 to 18 s each on 8 vCPUs (AMD EPYC).", "r²SCAN single point, with a search for lower states, in our DFT code, 2 runs (54 atoms): 16 to 28 s each on 8 vCPUs (AMD EPYC, Intel Xeon).", "r²SCAN single point of a reference in our DFT code, 2 runs (2 to 12 atoms): 3 s each on 8 vCPUs (AMD EPYC)."]}